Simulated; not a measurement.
{"film": "amorphous ZrO₂", "guest": "Ca", "charge": "+2", "method": "Plane-wave PAW DFT in our DFT code, at Γ, in fixed periodic cells with one added atom of the guest. Many starts were proposed by a learned potential, and r²SCAN found every structure here, with a cutoff of 330 eV, coarse grids and a held total spin. Energies are single points at those structures, with a free spin and the program's search for lower electronic states, in r²SCAN, r²SCAN+rVV10 and PBEsol at 570 eV, and in HSE06 and DD-PBE0 at 510 eV. (The cutoffs are smooth, and the program's warnings quote their upper ends, 10% higher.) Another method may prefer another site, spin or path than r²SCAN's. DD-PBE0 is PBE0 with 1/ε∞ of exact exchange, here 0.22. A full shell with a wide gap was tested for a magnetic state only in r²SCAN. There is no spin–orbit coupling, and no thermal or zero-point term. A cell's highest filled and lowest empty Kohn–Sham levels are given where they lie at the guest, shifted for its images, which can put them outside the gap.", "cells": "The film is modelled by 6 periodic cells, with no surface, which were chosen from 12 for a low energy and a wide gap. First the learned potential PET-MAD-S 1.6 quenched them from the melt at a median rate of about 70 K/ps, with springs to keep hot anions from pairing. r²SCAN, in an earlier build of our DFT code, then aged each by keeping whichever of over 100 local disturbances lowered it, and r²SCAN+rVV10 relaxed it to zero stress. This record uses 3 of them.", "check_against_measurements": "This film and charge haven't been checked. In the method's main check, which it missed, singly charged ions' barriers in SiO₂ and As₂Se₃ were about a quarter too low. Six looser comparisons were from 56% too low to 31% too high, and four disputed or doubtful measurements were missed by factors of 2 to 9.", "known_errors": "Cells' barriers scatter by a median 21% of their mean. A missed chain leaves a barrier too high, and a missed site too low. Searched twice as hard from another seed, 11 barriers under 2.8 eV moved by a mean of 7% (37% at worst). Higher ones are usually too high: 11 moved by a mean of 12% (39% at worst), mostly downwards. The RPA, at r²SCAN's structures, differed from 113 full shells' barriers by a mean of 4%, and VASP's r²SCAN from 14 barriers by 1%. In cells four times as large, 9 barriers at charge +1 moved by a mean of 1.4%, and 3 other saddles weren't found again. Real films have rarer and deeper traps, and other defects, than a few small cells do.", "film_alone": {"atoms_in_a_cell": {"O": 72, "Zr": 36}, "density_g_per_cm3": 5.51, "r²SCAN_permittivity_at_Γ_as_a_median_of_three_cells": {"static": 21.48, "optical": 4.61}, "gap_at_Γ_eV": {"r²SCAN": 4.1, "r²SCAN+rVV10": 4.09, "PBEsol": 3.59, "HSE06": 5.17, "DD-PBE0": 5.66}}, "definitions": "A cell's barrier is the highest top on the lowest chain of hops found that takes the guest from its lowest site to a site at least 10 Å away, and counts from the lowest site. The search, in r²SCAN, pulled the guest from the low sites in many directions, ran elastic bands between some of them, converged the saddles that mattered, and relaxed to both sides of each. The other methods were run only at the first site and r²SCAN's one or two highest tops, so they can miss their own highest. It's that atom's own barrier, with no field and no other defect. The charge is the whole cell's, and the barrier has no correction for its images. The film's strain energy is that of its atoms as they stand, with the guest taken away, over the untouched film. Its lasting change compares the last site with the first, each emptied and relaxed. Two of the film's atoms count as bonded up to 0.33 Å over their covalent radii's sum, unless both are Si, Ge, B or P and they share two or more N, O or C neighbours. A bond is listed as broken or made only if their distance also changes by over 0.5 Å, and a metal's contacts with metals, Si or Ge aren't listed.", "this_charge's_mean_energy_over_the_stablest_at_mid-gap_eV": {"r²SCAN": 0.0, "HSE06": 0.0}, "mean_barrier_eV": {"r²SCAN": 4.14, "r²SCAN+rVV10": 4.17, "PBEsol": 3.71, "HSE06": 4.05, "DD-PBE0": 4.05}, "methods_spread_percent_of_r²SCAN's": 11, "methods_agree_on_the_cells'_order": true, "rates": {"about": "log₁₀ of the rate a second of such a move, from each method's mean barrier, with an assumed prefactor of 10¹³ a second, no field, and the film and the charge unchanged. An error of 0.2 eV is 1.5 powers of ten at 400 °C.", "100 °C": {"r²SCAN": -42.9, "r²SCAN+rVV10": -43.3, "PBEsol": -37.1, "HSE06": -41.7, "DD-PBE0": -41.7, "r²SCAN's_slowest_and_fastest_cells": [-49.2, -38.6]}, "400 °C": {"r²SCAN": -18.0, "r²SCAN+rVV10": -18.2, "PBEsol": -14.8, "HSE06": -17.3, "DD-PBE0": -17.3, "r²SCAN's_slowest_and_fastest_cells": [-21.5, -15.6]}}, "by_cell": {"cell 1": {"search": "3 paths that a learned potential proposed, 211 pulls and 15 bands met 73 sites and 21 converged saddles, in 8,331 force calls, of which the last 4,864 gained little or nothing.", "barrier_eV": {"r²SCAN": 4.0, "r²SCAN+rVV10": 4.01, "PBEsol": 3.65, "HSE06": 3.93, "DD-PBE0": 3.93, "r²SCAN in VASP 6.6.1": 4.0}, "r²SCAN": {"lowest_site": {"film's_bonds_changed": "none", "neighbours_Å": "O 2.18, O 2.26, O 2.27, O 2.29, O 2.34, O 2.57, O 2.86", "guest's_Bader_charge_e": 1.54, "cell's_moment_μB": 0, "film's_strain_energy_eV": 1.64, "atoms_within_3.6_Å_of_the_guest_xyz": "O -0.86 1.79 -0.91; O -1.48 -1.70 -0.02; O 1.45 -1.49 0.92; O -1.53 0.56 1.62; O -0.27 -0.35 -2.30; O 2.00 0.98 1.28; O 2.20 1.32 -1.26; Zr 3.04 -0.48 0.02; Zr -2.03 2.51 0.65; Zr 0.03 -3.28 0.30; Zr -2.29 0.43 -2.36; Zr -2.42 -1.38 1.88; Zr 0.81 3.04 -1.24; O 0.69 -2.87 -1.66; O 2.69 -1.10 -1.88; Zr 1.94 -0.44 2.87; O -3.27 1.13 -0.59; Zr 1.65 0.39 -3.09"}, "highest_top": {"distance_from_the_lowest_site_Å": 2.1, "film's_bonds_changed_since_then": {"broken": {"Zr–O": 3}, "made": {"Zr–O": 4}}, "neighbours_Å": "O 2.10, O 2.15, O 2.18, O 2.29, O 2.81, O 3.02", "guest's_Bader_charge_e": 1.53, "cell's_moment_μB": 0, "film's_strain_energy_eV": 4.94, "atoms_within_3.6_Å_of_the_guest_xyz": "O 0.98 -1.82 0.37; O -0.33 1.34 -1.64; O -1.42 -0.38 1.61; O 2.26 0.31 -0.24; O -1.72 -1.98 -1.02; Zr 0.14 -2.03 2.20; O -0.77 2.85 0.61; O 1.45 -0.06 2.65; Zr 1.73 1.97 -1.60; Zr -2.32 1.93 -0.92; O 1.45 0.17 -2.81; Zr -2.89 -1.51 0.52; Zr 2.83 -1.85 -0.33; Zr 2.86 1.09 1.56; O -2.23 0.61 -2.71"}, "hops": [{"top_eV": 3.01, "neighbours_at_the_top_Å": "O 2.19, O 2.19, O 2.31, O 2.41, O 2.58, O 2.64, O 2.76, O 2.91", "next_site_eV": 2.5, "neighbours_there_Å": "O 2.19, O 2.24, O 2.31, O 2.32, O 2.34, O 2.57, O 2.76", "guest_moves_Å": 0.0, "film's_largest_move_Å": 2.2, "lesser_sites_passed": 1}, {"top_eV": 4.0, "neighbours_at_the_top_Å": "O 2.10, O 2.15, O 2.18, O 2.29, O 2.81, O 3.02", "next_site_eV": 2.19, "neighbours_there_Å": "O 2.14, O 2.19, O 2.28, O 2.31, O 2.44, O 2.61", "guest_moves_Å": 4.0, "film's_largest_move_Å": 0.7, "lesser_sites_passed": 1}, {"top_eV": 3.26, "neighbours_at_the_top_Å": "O 2.17, O 2.24, O 2.27, O 2.50, O 2.52, O 2.72, O 3.00, O 3.01", "next_site_eV": 1.93, "neighbours_there_Å": "O 2.21, O 2.25, O 2.28, O 2.45, O 2.56, O 2.60, O 2.63, O 2.97", "guest_moves_Å": 2.2, "film's_largest_move_Å": 2.3, "lesser_sites_passed": 1}, {"top_eV": 2.55, "neighbours_at_the_top_Å": "O 2.13, O 2.15, O 2.19, O 2.27, O 2.51, O 2.63", "next_site_eV": 2.19, "neighbours_there_Å": "O 2.12, O 2.15, O 2.16, O 2.41, O 2.41, O 2.46", "guest_moves_Å": 2.7, "film's_largest_move_Å": 0.4}, {"top_eV": 3.12, "neighbours_at_the_top_Å": "O 2.04, O 2.12, O 2.14, O 2.38, O 2.66, O 2.98", "next_site_eV": 2.3, "neighbours_there_Å": "O 2.17, O 2.20, O 2.28, O 2.33, O 2.58, O 2.59, O 2.66", "guest_moves_Å": 3.8, "film's_largest_move_Å": 1.7, "lesser_sites_passed": 1}, {"top_eV": 2.96, "neighbours_at_the_top_Å": "O 2.20, O 2.21, O 2.30, O 2.35, O 2.37, O 2.50, O 2.68", "next_site_eV": 2.85, "neighbours_there_Å": "O 2.20, O 2.23, O 2.28, O 2.36, O 2.46, O 2.52, O 2.52", "guest_moves_Å": 0.8, "film's_largest_move_Å": 1.6}], "film's_bonds_changed_at_the_end": "none", "lasting_change_in_the_film_eV": 0.0}}, "cell 2": {"search": "5 paths that a learned potential proposed, 430 pulls and 29 bands met 87 sites and 29 converged saddles, in 13,230 force calls, of which the last 4,640 gained little or nothing.", "barrier_eV": {"r²SCAN": 4.6, "r²SCAN+rVV10": 4.64, "PBEsol": 4.14, "HSE06": 4.55, "DD-PBE0": 4.53}, "r²SCAN": {"lowest_site": {"film's_bonds_changed": {"made": {"Zr–O": 1}}, "neighbours_Å": "O 2.28, O 2.29, O 2.29, O 2.33, O 2.40, O 2.44", "guest's_Bader_charge_e": 1.58, "cell's_moment_μB": 0, "film's_strain_energy_eV": 1.56, "atoms_within_3.6_Å_of_the_guest_xyz": "O -1.04 1.85 0.83; O -1.68 -1.31 -0.84; O 0.47 -0.72 2.13; O 2.27 -0.50 0.01; O 0.57 -0.59 -2.25; O 1.04 1.90 -1.12; Zr 2.47 -0.44 2.10; Zr -1.54 -0.84 -2.78; O 2.41 1.76 1.51; Zr -0.27 3.33 -0.41; Zr 2.39 -1.67 -1.74; O 0.88 -3.04 -1.31; Zr 3.14 1.48 -0.63"}, "highest_top": {"distance_from_the_lowest_site_Å": 1.2, "film's_bonds_changed_since_then": {"broken": {"Zr–O": 5}, "made": {"Zr–O": 3}}, "neighbours_Å": "O 2.10, O 2.16, O 2.22, O 2.34, O 2.35", "guest's_Bader_charge_e": 1.54, "cell's_moment_μB": 0, "film's_strain_energy_eV": 4.49, "atoms_within_3.6_Å_of_the_guest_xyz": "O -0.03 -1.41 1.55; O -1.80 1.21 0.00; O 1.76 -1.15 -0.72; O 1.77 1.44 0.51; O 0.41 1.10 -2.03; Zr -1.59 1.53 -1.93; Zr 1.96 -1.69 1.47; Zr 2.57 0.92 -1.55; O -2.21 -1.70 -1.81; O 0.83 1.09 3.22"}, "hops": [{"top_eV": 4.6, "neighbours_at_the_top_Å": "O 2.10, O 2.16, O 2.22, O 2.34, O 2.35", "next_site_eV": 2.99, "neighbours_there_Å": "O 2.20, O 2.21, O 2.23, O 2.30, O 2.38, O 2.47", "guest_moves_Å": 3.4, "film's_largest_move_Å": 2.9, "lesser_sites_passed": 5}, {"top_eV": 3.15, "neighbours_at_the_top_Å": "O 2.18, O 2.22, O 2.24, O 2.33, O 2.39, O 2.46", "next_site_eV": 0.33, "neighbours_there_Å": "O 2.13, O 2.25, O 2.28, O 2.34, O 2.36, O 2.50", "guest_moves_Å": 0.3, "film's_largest_move_Å": 1.4}, {"top_eV": 4.0, "neighbours_at_the_top_Å": "O 2.13, O 2.20, O 2.23, O 2.48, O 2.51, O 2.63", "next_site_eV": 3.64, "neighbours_there_Å": "O 2.12, O 2.22, O 2.27, O 2.39, O 2.56, O 2.65", "guest_moves_Å": 1.9, "film's_largest_move_Å": 1.7, "lesser_sites_passed": 1}, {"top_eV": 4.41, "neighbours_at_the_top_Å": "O 2.27, O 2.28, O 2.32, O 2.38, O 2.41, O 2.55, O 2.61, O 2.93", "next_site_eV": 2.24, "neighbours_there_Å": "O 2.28, O 2.35, O 2.36, O 2.38, O 2.40, O 2.45, O 2.47", "guest_moves_Å": 2.0, "film's_largest_move_Å": 2.3, "lesser_sites_passed": 2}, {"top_eV": 3.16, "neighbours_at_the_top_Å": "O 2.12, O 2.17, O 2.23, O 2.30, O 2.76", "next_site_eV": 1.46, "neighbours_there_Å": "O 2.22, O 2.23, O 2.37, O 2.40, O 2.45, O 2.58, O 2.59, O 2.77", "guest_moves_Å": 3.6, "film's_largest_move_Å": 0.7}, {"top_eV": 4.5, "neighbours_at_the_top_Å": "O 2.22, O 2.32, O 2.38, O 2.46, O 2.47, O 2.78, O 3.01", "next_site_eV": 1.12, "neighbours_there_Å": "O 2.16, O 2.29, O 2.32, O 2.35, O 2.41, O 2.50, O 2.68", "guest_moves_Å": 3.1, "film's_largest_move_Å": 3.0, "lesser_sites_passed": 1}], "film's_bonds_changed_at_the_end": {"broken": {"Zr–O": 6}, "made": {"Zr–O": 6}}, "lasting_change_in_the_film_eV": 2.07}}, "cell 3": {"search": "4 paths that a learned potential proposed, 211 pulls and 18 bands met 106 sites and 18 converged saddles, in 8,447 force calls, of which the last 4,749 gained little or nothing.", "barrier_eV": {"r²SCAN": 3.82, "r²SCAN+rVV10": 3.85, "PBEsol": 3.34, "HSE06": 3.67, "DD-PBE0": 3.69}, "r²SCAN": {"lowest_site": {"film's_bonds_changed": {"broken": {"Zr–O": 12}, "made": {"Zr–O": 11}}, "neighbours_Å": "O 2.15, O 2.18, O 2.33, O 2.35, O 2.39, O 2.40", "guest's_Bader_charge_e": 1.57, "cell's_moment_μB": 0, "film's_strain_energy_eV": 1.78, "atoms_within_3.6_Å_of_the_guest_xyz": "O 1.04 -0.05 1.88; O 1.62 -1.24 -0.77; O -1.59 0.87 1.47; O -0.20 0.00 -2.35; O -0.89 -1.91 1.14; O 0.33 2.29 -0.64; Zr -1.39 1.85 -1.84; Zr 0.70 -2.09 -2.37; O -2.98 0.54 -1.30; Zr -0.12 1.24 3.10; Zr 0.70 -2.01 2.67; Zr -2.55 -0.81 2.16"}, "highest_top": {"distance_from_the_lowest_site_Å": 9.3, "film's_bonds_changed_since_then": {"broken": {"Zr–O": 13}, "made": {"Zr–O": 13}}, "neighbours_Å": "O 2.10, O 2.14, O 2.20, O 2.23, O 2.45, O 2.73", "guest's_Bader_charge_e": 1.49, "cell's_moment_μB": 0, "film's_strain_energy_eV": 3.71, "atoms_within_3.6_Å_of_the_guest_xyz": "O 1.50 0.59 -1.35; O -1.73 -0.40 1.18; O 0.95 1.23 1.56; O -0.59 -1.57 -1.46; O -1.38 1.17 -1.65; O 1.54 -1.48 1.70; Zr -0.47 0.02 2.82; Zr -2.31 -0.56 -1.61; Zr 2.13 2.03 0.16; Zr 1.33 -1.42 -2.35; O 1.41 -2.73 -0.49; O 0.88 3.06 -1.01; Zr 0.63 1.94 -2.89; O -1.26 -3.28 0.44"}, "hops": [{"top_eV": 1.83, "neighbours_at_the_top_Å": "O 2.11, O 2.20, O 2.22, O 2.47, O 2.65, O 2.97", "next_site_eV": 0.85, "neighbours_there_Å": "O 2.22, O 2.26, O 2.28, O 2.29, O 2.37, O 2.41", "guest_moves_Å": 3.6, "film's_largest_move_Å": 1.1}, {"top_eV": 1.89, "neighbours_at_the_top_Å": "O 2.26, O 2.27, O 2.30, O 2.37, O 2.38, O 2.40", "next_site_eV": 1.5, "neighbours_there_Å": "O 2.20, O 2.26, O 2.29, O 2.35, O 2.38, O 2.44", "guest_moves_Å": 0.1, "film's_largest_move_Å": 1.6, "lesser_sites_passed": 1}, {"top_eV": 3.12, "neighbours_at_the_top_Å": "O 2.26, O 2.30, O 2.30, O 2.36, O 2.37, O 2.50", "next_site_eV": 1.01, "neighbours_there_Å": "O 2.12, O 2.21, O 2.27, O 2.38, O 2.42, O 2.58, O 2.75", "guest_moves_Å": 2.7, "film's_largest_move_Å": 2.2, "lesser_sites_passed": 8}, {"top_eV": 2.15, "neighbours_at_the_top_Å": "O 2.12, O 2.13, O 2.21, O 2.23, O 2.85", "next_site_eV": 1.8, "neighbours_there_Å": "O 2.24, O 2.26, O 2.30, O 2.40, O 2.49, O 2.62, O 2.66", "guest_moves_Å": 2.3, "film's_largest_move_Å": 0.8}, {"top_eV": 2.74, "neighbours_at_the_top_Å": "O 2.29, O 2.34, O 2.35, O 2.38, O 2.40, O 2.48, O 2.51", "next_site_eV": 1.35, "neighbours_there_Å": "O 2.26, O 2.30, O 2.36, O 2.39, O 2.46, O 2.49, O 2.58, O 2.78", "guest_moves_Å": 0.5, "film's_largest_move_Å": 1.7}, {"top_eV": 3.82, "neighbours_at_the_top_Å": "O 2.10, O 2.14, O 2.20, O 2.23, O 2.45, O 2.73", "next_site_eV": 3.02, "neighbours_there_Å": "O 2.18, O 2.20, O 2.25, O 2.25, O 2.26, O 2.30, Zr 2.80, O 2.94", "guest_moves_Å": 3.1, "film's_largest_move_Å": 0.7}], "film's_bonds_changed_at_the_end": {"broken": {"Zr–O": 12}, "made": {"Zr–O": 12}}, "lasting_change_in_the_film_eV": -0.12}}}, "doubts": ["Some of these results are doubtful; see the notes after them."], "notes_on_the_results": {"doubts": ["In cell 1 the guest leaves the film damaged, so a lower way probably exists, which may be a collective one.", "In cell 2 the guest leaves the film damaged, so a lower way probably exists, which may be a collective one."]}, "run_times": ["further relaxations at one charge, in r²SCAN at the searches' cutoff, in our DFT code, 3 runs (109 atoms): 1,630 to 2,011 s each on 8 vCPUs (AMD EPYC 9755, Intel Xeon).", "a stretch of the search for hops, in r²SCAN at the searches' cutoff, in our DFT code, 9 runs (109 atoms): 2,848 to 8,514 s each on 16 vCPUs (AMD EPYC, AMD EPYC 9755, Intel Xeon).", "searches for saddles and their ends with a learned potential, and not DFT, 6 runs (109 atoms): 271 to 681 s each on one shared H100.", "saddles from proposed paths, in r²SCAN at the searches' cutoff, in our DFT code, 3 runs (109 atoms): 1,100 to 3,530 s each on 8 vCPUs (AMD EPYC, Intel Xeon).", "bands that could complete a lower chain, in r²SCAN at the searches' cutoff, in our DFT code, 2 runs (109 atoms): 33 to 75 s each on one H100.", "single points in r²SCAN, with the search for lower states, in our DFT code, 12 runs (108 to 109 atoms): 86 to 913 s each on 8 vCPUs (AMD EPYC, AMD EPYC 9755, Intel Xeon, Intel Xeon Platinum 8375C, Intel Xeon Platinum 8488C).", "single points in r²SCAN, then r²SCAN+rVV10, then PBEsol, with the search for lower states, in our DFT code, 7 runs (109 atoms): 96 to 165 s each on 8 vCPUs (AMD EPYC, AMD EPYC 9755).", "single points in HSE06, then DD-PBE0, with the search for lower states, in our DFT code, 4 runs (109 atoms): 15 to 21 s each on one H100.", "relaxations of the film with the guest taken out, in r²SCAN at the searches' cutoff, in our DFT code, 3 runs (108 atoms): 366 to 1,325 s each on 4 vCPUs (AMD EPYC, Intel Xeon).", "single points in HSE06, then DD-PBE0, with the search for lower states, in our DFT code, 3 runs (109 atoms): 248 to 263 s each on 16 vCPUs (AMD EPYC 9755, Intel Xeon 6975P-C)."]}